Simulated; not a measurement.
{"formula": "Rb2PdF4", "space_group": "P4/mmm", "property": "spin–orbit splittings at the band edges", "method": {"name": "r²SCAN with spin–orbit coupling", "program": "dft", "known_error": "In our tests on 11 semiconductors with no atom heavier than tellurium, r²SCAN's split-off energies were typically 5% under the measured ones (in Carrier and Wei, arXiv:cond-mat/0403409), while its gaps are usually too narrow, and its spin splittings have had only one test against measurement (Sakano et al., arXiv:1205.3005)."}, "notes": ["The bands, and so the gap, were made self-consistent with spin–orbit coupling, with no atom moved.", "The crystal has an inversion, which with time reversal keeps every level twofold, so no band's spins are split.", "The remaining notes are on the crystal's structure and ground state.", "In our tests on compounds of Rh, Ir, Pd, Pt or Au with oxygen or a halogen, the gap in r²SCAN was typically 30 to 50% narrower than HSE06's, which may itself be too wide."], "values": {"r²SCAN_gap_without_the_coupling_eV": 2.07, "r²SCAN_gap_with_the_coupling_eV": 2.03, "valence_top_at": "A", "conduction_bottom_at": "M", "valence_spin_splitting_meV": 0, "valence_spin_splitting_coefficient_α_eV_Å": 0, "conduction_spin_splitting_meV": 0, "conduction_spin_splitting_coefficient_α_eV_Å": 0}, "structure": {"cell": {"a": 6.313, "c": 3.664}, "sites": [["Rb", "2e", 0, 0.5, 0.5], ["Pd", "1a", 0, 0, 0], ["F", "4j", 0.2207, 0.2207, 0]], "relaxed_in": "r²SCAN", "starting_structure": "a calculated one, made by putting other elements into a structure from the Materials Project or the Crystallography Open Database and relaxing it with the learned potential PET-OMat"}, "ground_state": {"method": "r²SCAN", "program": "dft", "energy_above_hull_meV_per_atom": 0, "magnetic_order": "none"}, "notes_on_the_results": {"notes": ["Without the coupling, neither edge is a threefold level that lies clear of the other bands, so no split-off energy is given."]}, "run_times": {"this_property": ["r²SCAN+SOC single point with band energies (7 atoms, 72 k-points, with a search for the band edges over many further k-points): 7 s on 16 vCPUs (AMD EPYC)."]}}